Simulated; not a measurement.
{"formula": "C14H14Cu2I2N4", "space_group": "P-1", "property": "Bader charges", "method": {"name": "r²SCAN+rVV10, with Bader's analysis of the density", "program": "our DFT code", "known_error": "In our tests on over 100 crystals, our DFT code's and VASP's mean charges of an element differed by 0.01 e in the median, and by about 0.3 e at most, in perchlorates, where our DFT code's match a calculation with all the electrons."}, "notes": ["Sites are numbered by element in the order of the structure's list, and are given only where an element's atoms differ by 0.05 e or more.", "A Bader charge is not an oxidation state: in a salt it's usually smaller, and in an alloy it also counts how the atoms share the space.", "Our own script averages the atoms' charges, and gives any maximum of the density on a bond between two like atoms of a non-metal or metalloid to those atoms.", "The values leave out spin–orbit coupling.", "The remaining notes are on the crystal's structure and ground state.", "r²SCAN binds monovalent Cu in halides too weakly against divalent Cu and the metal, by 0.3 to 0.5 eV for each Cu atom in our tests against measurement. So it makes the real CuCl, CuBr and CuI unstable, and halides with less Cu too stable.", "r²SCAN+rVV10 puts Cu's and Ag's filled d levels too high, so such a compound's gap is typically 0.6 to 1.1 eV too narrow, and can close."], "structure": {"cell": {"a": 7.659, "b": 8.025, "c": 8.108, "alpha": 117.74, "beta": 89.98, "gamma": 109.75}, "sites": [["Cu", "2i", 0.1635, 0.397, 0.3694], ["C", "2i", 0.0423, 0.0198, 0.9226], ["C", "2i", 0.1561, 0.0117, 0.3183], ["C", "2i", 0.3165, 0.0589, 0.6138], ["C", "2i", 0.3119, 0.1197, 0.4789], ["C", "2i", 0.3869, 0.6605, 0.2271], ["C", "2i", 0.4676, 0.1754, 0.7657], ["C", "2i", 0.4669, 0.283, 0.4939], ["N", "2i", 0.099, 0.1061, 0.2519], ["N", "2i", 0.3831, 0.611, 0.3651], ["H", "2i", 0.0881, 0.182, 0.9673], ["H", "2i", 0.0874, 0.8461, 0.2553], ["H", "2i", 0.1635, 0.9744, 0.8992], ["H", "2i", 0.204, 0.9239, 0.5989], ["H", "2i", 0.2656, 0.5695, 0.1119], ["H", "2i", 0.477, 0.1387, 0.8774], ["H", "2i", 0.4749, 0.3228, 0.3825], ["I", "2i", 0.1418, 0.5501, 0.7432]], "relaxed_in": "r²SCAN+rVV10", "starting_structure": "a measured one from the Crystallography Open Database"}, "values": {"mean_charges_e": {"Cu": 0.62, "C": 0.29, "N": -1.3, "H": 0.08, "I": -0.58}, "charges_of_unlike_sites_e": {"C1": 0.34, "C2": 0.67, "C3": -0.03, "C4": 0.0, "C5": 0.5, "C6": -0.02, "C7": 0.54, "N1": -1.26, "N2": -1.33, "H1": 0.03, "H2": 0.1, "H3": 0.05, "H4": 0.09, "H5": 0.09, "H6": 0.08, "H7": 0.09}, "mean_basin_volumes_Å3": {"Cu": 14.0, "C": 9.7, "N": 12.8, "H": 6.2, "I": 48.3}}, "ground_state": {"method": "r²SCAN+rVV10", "program": "our DFT code", "energy_above_hull_meV_per_atom": 225, "magnetic_order": "none"}, "notes_on_the_results": {"notes": ["The basins leave out 2% of the cell, where the density is under 0.001 electrons per bohr³."]}, "run_times": {"this_property": ["Our DFT code, r²SCAN+rVV10 single point with Bader charges (36 atoms, 100 k-points): 30 s on 16 vCPUs (AMD EPYC)."]}}